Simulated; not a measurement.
{"formula": "Pt4AlSi3", "space_group": "Pm", "property": "surface energy and work function", "of": {"face": "(1 0 0)", "terminations": ["half a plane of Si, with Si at 0.83 Å and 2 Pt at 1.77 Å beneath it as cut", "half a plane of Si, with 2 Pt at 0.98 Å beneath it as cut"]}, "method": {"name": "r²SCAN on a slab", "program": "dft", "known_error": "In our r²SCAN tests, work functions were 0.2 eV too low on average and up to 0.7 (37 faces of 16 crystals), and five elements' mean surface energies within 21% of measurement; compounds' are untested."}, "notes": ["The surface stress is rough: in our test on one face of a metal, it went from 0.8 to 1.9 N/m with the mesh and the thickness.", "The cut leaves half of one plane on each side, and a face that ends in a whole plane can have very different values.", "The cut breaks 27.6 Pt–Si (2.42 to 2.68 Å) and 9.2 Pt–Pt (2.83 to 2.84 Å) bonds per nm², for the two new faces together.", "The slab's two sides differ, so its energy and stress are their means, and any pair of numbers is in the order of the terminations.", "The slab is bare and stoichiometric. A learned potential (PET-OMat) chose its cut and starting positions, from which r²SCAN relaxed it, with its middle held. A reconstruction may have been missed, and no other thickness was tried.", "The values leave out spin–orbit coupling."], "structure": {"cell": {"a": 5.579, "b": 3.603, "c": 6.026, "beta": 90.29}, "sites": [["Pt", "1a", 0, 0, 0], ["Pt", "1a", 0.4956, 0, 0.9005], ["Pt", "1b", -0.0022, 0.5, 0.3807], ["Pt", "1b", 0.4891, 0.5, 0.5045], ["Al", "1a", 0.8147, 0, 0.61], ["Si", "1a", 0.316, 0, 0.281], ["Si", "1b", 0.1676, 0.5, 0.7726], ["Si", "1b", 0.6761, 0.5, 0.1161]], "relaxed_in": "r²SCAN", "starting_structure": "a guess, made by putting other elements into another crystal's structure, and relaxing or resizing it with learned potentials", "slab": {"atoms": 48, "thickness_A": 16.7, "surface_cell": {"a": 6.03, "b": 7.21, "gamma": 90.0}}}, "values": {"mean_surface_energy_J_per_m2": 1.85, "work_function_eV": [4.96, 5.13], "mean_tensile_surface_stress_averaged_over_directions_N_per_m": 2.4, "outer_atoms_move_out_from_slab_middle_A": [{"Si": 0.03}, {"Si": -0.3}]}, "ground_state": {"method": "r²SCAN", "program": "dft", "energy_above_hull_meV_per_atom": 0, "magnetic_order": "none"}, "notes_on_the_results": {"notes": ["Another cut of this face gives 1.88 J/m², as the mean of its two sides."]}, "run_times": {"this_property": ["The learned potential PET-OMat, first guess at the structure, which DFT may not use (8 atoms): 7 s on 4 vCPUs (AMD EPYC).", "The learned potential PET-OMat, screening and relaxations of candidate slabs, 3 runs (at most 112 atoms): from 55 s (1 face) to 4.1 min (15 faces) on 16 vCPUs (AMD EPYC), summing to 6.6 min.", "r²SCAN relaxation in a fixed cell, 5 runs (cell with vacuum): from 43 s (24 atoms, 60 k-points, 6 steps) to 3.0 min (48 atoms, 35 k-points, 7 steps) on 16 vCPUs (Intel Xeon), summing to 7.2 min.", "r²SCAN single point, 10 runs: from 21 s (8 atoms, 1,620 k-points) to 2.9 min (48 atoms, 80 k-points, cell with vacuum) on 16 vCPUs (Intel Xeon), summing to 14 min.", "Together these used 7.5 vCPU-hours.", "These runs were for 5 cuts of its faces together."]}}